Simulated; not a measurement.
{"formula": "Rb2Nb(IO3)6", "space_group": "R-3", "property": "refractive index and optical absorption", "method": {"name": "r²SCAN by independent particles, moved to HSE06's gap, without excitons, local fields, phonons or spin–orbit coupling", "program": "dft", "known_error": "We have no test on magnets, and in our tests on 54 other crystals with direct gaps over 1.2 eV, it missed the refractive index measured below the gap by 3% on average."}, "notes": ["Spin–orbit coupling, which is left out, may change the gap and this spectrum.", "The onsets share the error of HSE06's gap. In our one test on a magnet of a 4d or 5d metal HSE06's gap was about 2 eV wider than the measured one, and in 44 magnetic insulators of 3d metals it missed by 0.7 eV on average.", "Coordinates of k are in the reciprocal axes of the conventional cell.", "The remaining notes are on the crystal's structure and ground state.", "r²SCAN can choose the wrong magnetic order, or give one to a crystal that really has none."], "caution": "Some of these results are doubtful; see the notes after them.", "structure": {"cell": {"a": 11.596, "c": 11.504}, "sites": [["Rb", "6c", 0, 0, 0.3323], ["Nb", "3a", 0, 0, 0], ["I", "18f", 0.0154, 0.3949, 0.7778], ["O", "18f", 0.0425, 0.5764, 0.3596], ["O", "18f", 0.0649, 0.5473, 0.1229], ["O", "18f", 0.0421, 0.1542, 0.1089]], "relaxed_in": "r²SCAN", "starting_structure": "a guess, made by putting other elements into another crystal's structure, and relaxing or resizing it with learned potentials"}, "values": {"refractive_index_at_long_wavelengths": 2.05, "electronic_permittivity": 4.19, "refractive_index_at_589_nm": 2.16, "refractive_index_at_589_nm_by_polarisation": {"across c": 2.17, "along c": 2.14}, "birefringence_at_long_wavelengths": 0.107, "birefringence_at_589_nm": 0.243, "abbe_number": null, "onset_of_direct_absorption_at_1_per_μm_eV": 1.61, "onset_above_band_gap_eV": 0.1, "onset_of_direct_absorption_at_10_per_μm_eV": 4.69, "direct_absorption_at_589_nm_per_μm": 1.0, "efficiency_of_an_ideal_solar_cell_0.5_μm_thick_by_direct_absorption_percent": 24.5}, "ground_state": {"method": "r²SCAN", "program": "dft", "energy_above_hull_meV_per_atom": 22, "magnetic_order": "ferromagnetic", "kind_of_order_is_decided_in_this_method": false}, "notes_on_the_results": {"notes": ["Every transition is moved up by 1.07 eV, which makes the least direct gap 1.51 eV, as in HSE06. That is also its band gap.", "The transition across r²SCAN's least direct gap, at the zone-boundary point k = (0.5, 0.5, 0), is forbidden or nearly so: its Kane energy 2|p|²/m is under 0.01 eV. No transition at that point up to 3.0 eV higher has a mean Kane energy of 1 eV.", "Some polarisation reaches 1 per μm at 1.60 eV, and at 4.63 eV all of them do, a spread of 3.03 eV. By axis, it is first reached at 1.61 eV across c and 1.62 eV along c. In between, the strongest absorption falls back to 0.56 per μm, at 4.34 eV.", "Up to 9 eV, the mean ε₂, smoothed by 0.1 eV, has peaks of 0.54 at 1.7 eV, 0.92 at 2.7 eV and 5.2 at 6.8 eV.", "Light of 589 nm lies above the direct gap, so the index there is the real part of a complex one, which we haven't tested and which can change fast with the wavelength. The mean index rises by 0.1377 from 656 to 486 nm, for an Abbe number of 8.4, which doesn't count, since the crystal absorbs at or near those wavelengths.", "Sunlight (AM1.5G) offers 28.7 mA/cm² above the band gap of 1.51 eV, of which a film 500 nm thick on a mirror, with no reflection at its front, absorbs 22.2. With only the radiative loss of a perfect absorber with that gap, a film's efficiency would be 24.5%. That is as uncertain as the absorption near the edge.", "The shift exceeds the gap that it corrects, so the strength of the absorption near the edge is uncertain. Where that absorption is strong, the index is uncertain too, even at long wavelengths. In a magnet one shift for all transitions is crude, and those within an ion's own shell, which colour many such crystals, are missing. Its magnetic order, with its orbitals, has less symmetry than the given structure, and so adds to any difference between polarisations. Domains, or warmth, would average that part out. If p, d or f levels of I form a band edge, spin–orbit coupling mixes them, which can brighten a weak or forbidden transition, though not one that parity forbids, and can shrink the spread between polarisations.", "The order of its spins splits polarisations that the given structure makes alike, so the spread of the onsets is unsure, and the birefringence may owe something to that order.", "The remaining notes are on the crystal's structure and ground state.", "The magnetic order is undecided, since the lowest states are too close to rank with confidence. The spins lie 7.7 Å or more apart and hardly couple, so they would be paramagnetic at all but the lowest temperatures.", "A distortion to a lower symmetry strains the crystal by up to 0.7% and shifts atoms by up to 0.05 Å, which is averaged out in the structure that is given.", "Without a U, the gap in r²SCAN of a compound with moments on an open d shell can be several times too narrow."]}, "run_times": {"this_property": ["HSE06 single point with band energies (27 atoms, 18 k-points, bands at 8 k-points, spin-polarised): 5.1 min on 16 vCPUs (Intel Xeon).", "r²SCAN single point with independent-particle optics (27 atoms, 96 k-points, 48-point k-mesh for the optics, 217 bands, k·p interpolation between the k-points, spin-polarised): 2.7 min on 16 vCPUs (Intel Xeon).", "r²SCAN single point with independent-particle optics (27 atoms, 96 k-points, 1 k-point for the optics, 37 empty bands, spin-polarised): 3.6 min on 16 vCPUs (Intel Xeon).", "Together these used 3.1 vCPU-hours."]}}